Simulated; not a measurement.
{"fragment": "SiHI2", "formula": "SiHI2", "covered_by": "N(CH3)2*, 6 in the cell, or 3.9 a nm²", "face": "TaSi₂(10-12)", "about": "Part of a network of reactions for the thermal atomic layer deposition of TaSi2 on itself. The slab was cut from the crystal at rev-vdW-DF2's lattice (a = 4.800, c = 6.586 Å), and is 7.6 Å thick, with its lowest 52% of atoms held and Si outermost. In rev-vdW-DF2 it had the lowest surface energy of 24 endings of 6 low-index faces that aren't polar, each in its smallest cell, at chemical potentials midway between those of the film's equilibria with its two neighbouring solids. In rev-vdW-DF2's tests of this slab with Cl, CO and an adatom, a finer k-mesh than the energies' moved an energy of adsorption by up to 0.009 eV (0.6%), a wider cell (where the site was the same) by 0.01 eV (0.7%), and more held layers by 0.06 eV (3.8%), where the percentages are of those energies' mean size.", "method": "Plane-wave PAW DFT in our DFT code. rev-vdW-DF2 made the structures and vibrations, from starts that learned potentials proposed, and r²SCAN+rVV10, optB88-vdW and RPBE are single points on those structures. optB88-vdW is close kin to rev-vdW-DF2, so their agreement shows little. RPBE has no dispersion, so it binds large fragments too weakly, to the slab and to each other. A star marks what is adsorbed. Energies are electronic, with no zero-point energy unless they say so. PET-MAD ran with D3 dispersion. The slab is Ta27Si60, with its lowest 45 atoms held, in a cell of 1.53 nm² by 25 Å, with a dipole correction. Its k-mesh is 2×2 shifted for structures and 3×3 shifted for energies, which are extrapolated from a Gaussian smearing of 0.2 eV. Each energy had a search for lower electronic states. rev-vdW-DF2's also tested for a magnet, and the other methods have spin only where it found one. In a bond or a structure the slab's atoms are marked (s) and the layer's (l), and z is from the slab's highest atom under the layer alone. Atoms count as bonded within 1.22 times the sum of their covalent radii plus 0.1 Å, and hollows of different stacking aren't told apart. Wavenumbers are with the slab held still, so by the reduced mass the stretch of a bond to one of its atoms is too low, by up to about half where that atom is much the lighter. The layer is held still too, so the stretch of a heavy atom's bond to one of its light atoms can be several times too low. The layer's copies are spectators, and whatever the equation names is added to them. Every structure has that same count, which stay whole on the slab but are arranged anew, and its energy is taken against the layer alone, as its own search arranged it, which needn't be the lowest way. What is added can squeeze the spectators into the rest of a small cell, which can cost more than on a wide face at this coverage. Only a metal atom that is added, bare or in a complex, may bond to spectators, and not if one of its ligands is their like. Any other bond to one counts as another species, and so as another step. Whether such a layer would form, or last at a process's temperature, isn't tested here.", "the_layer_alone_in_rev-vdW-DF2": {"copies_by_their_bonds": {"N to 1 Si and 1 Ta": 3, "N to 1 Si": 3}}, "known_errors": ["Against 9 binding energies of H, O and small molecules on Ru, Rh and Ir, derived from measurements, the mean absolute error was 0.33 eV (29% of the mean size) in rev-vdW-DF2, 0.49 (43%) in r²SCAN+rVV10, 0.33 (29%) in optB88-vdW and 0.29 (25%) in RPBE. In rev-vdW-DF2, all of them were too strong. RPBE's error is mostly that of NH₃ and two alkanes, which it binds too weakly or not at all. In rev-vdW-DF2, 7 differences between them of over 0.2 eV (0.61 on average) were 25% off, and 100% had the right sign. So rev-vdW-DF2 missed our pass mark (0.2 eV and 25%, with differences under 50% off and 85% right in sign). Trends between faces are barely tested. No measured case had a halogen, a precursor or a large ligand, or was on Mo or a compound.", "That check is of clean faces. Among spectators only two values were checked, water's binding among O on Ru and CO's barrier to burning among O on Rh (with 0.44 of a layer, against the measured 0.5), and the mean absolute error was 0.18 eV (20% of the mean size) in rev-vdW-DF2, 0.33 (37%) in r²SCAN+rVV10, 0.18 (21%) in optB88-vdW and 0.27 (30%) in RPBE. These are too few for a pass.", "A lower arrangement may exist. A fragment that is no step's reactant has seldom had such a start.", "Of 161 random states and tops on covered faces, a search twice as long from another seed found one lower by over 0.1 eV for 29 (18%), by 1.12 eV at most, and only a higher one for 25. It found one for 1 of the 2 that had none.", "In 14 random cases with no spin in the narrower cells, VASP's r²SCAN+rVV10 gave the saddles' heights over their two ends within 0.008 eV of this program's on average (1.0% of their mean size), and 0.04 eV at worst."], "search": "The learned potential PET-MAD relaxed 62 starts, and then 32 changes to the lowest. Some were set aside, as it broke up (14 starts); it bonded to a spectator (4 starts); one of the slab's atoms left its site (2 starts); a spectator rose out of contact with the slab (1 start). Another learned potential relaxed the lowest again. DFT relaxed 4 of the proposed structures.", "reaction": "2 HI(g) + SiH4(g) → SiHI2* + 2.5 H2(g)", "its_energy_eV": {"covered": {"rev-vdW-DF2": -1.49, "r²SCAN+rVV10": -1.5, "optB88-vdW": -1.53, "RPBE": 0.47, "range": "2.00 eV, 160% of their mean size (0.04 eV without RPBE)", "signs": "differ, but only by RPBE's"}, "clean": {"rev-vdW-DF2": -2.6, "r²SCAN+rVV10": -2.61, "optB88-vdW": -2.59, "RPBE": -1.48}}, "rise_from_the_clean_face_eV": {"rev-vdW-DF2": 1.11, "r²SCAN+rVV10": 1.1, "optB88-vdW": 1.06, "RPBE": 1.95, "range": "0.89 eV, 68% of their mean size (0.05 eV without RPBE)", "signs": "agree"}, "in_rev-vdW-DF2": {"bonded": "I to 1 Ta; Si to 1 Si and 1 Ta", "bonded_on_the_clean_face": "Si to 1 Ta; I to 1 Si and 1 Ta", "bonds_to_the_slab_Å": {"I1–Ta(s)": [3.03], "Si2–Ta(s)": [2.57], "Si2–Si(s)": [2.72]}, "own_bonds_Å": {"I1–Si2": 2.81, "Si2–H3": 1.51, "Si2–I4": 2.62}, "bader_charge_e": -0.58, "bader_charges_e": {"I1": -0.4, "Si2": 0.94, "H3": -0.64, "I4": -0.48}, "work_function_eV": {"the_layer_alone": 3.4, "with_it": 4.0}, "wavenumbers_cm-1": "43 57 64 75 85 86 171 211 306 624 706 2058", "to_the_nearest_spectators_Å": ["H3–H(l) 2.40", "Si2–H(l) 2.62", "I4–H(l) 2.98"], "structure_Å": "I1 0.00 0.00 1.74; Si2 1.50 -2.36 1.52; H3 2.63 -1.72 2.28; I4 0.58 -3.55 3.66; Ta(s) 0.01 -0.01 -1.29; Ta(s) 1.44 -3.00 -0.97; Si(s) 2.48 -0.65 -0.36; H(l) 4.83 -1.36 3.19; H(l) -1.09 -2.73 1.29; H(l) 3.47 -4.23 3.42"}, "doubts": ["Some of these results are doubtful; see the notes after them."], "notes_on_the_results": {"doubts": ["In rev-vdW-DF2 2 of 5 starts of SiHI2* on the clean face didn't stay as they were. The lowest of those became SiHI* + I*, 0.58 eV below the given state, which may be short-lived."]}, "run_times": ["a search for a fragment's layers with the learned potential PET-MAD (195 atoms): 5,855 s on 16 vCPUs (Intel Xeon).", "anneals by molecular dynamics, and relaxations with a learned potential, and not DFT (141 atoms): 106 s on one shared H100.", "relaxations with a learned potential, and not DFT, 2 runs (141 to 145 atoms): 1 s each on one shared H100.", "rev-vdW-DF2 relaxation of a slab in our DFT code, 9 runs (141 to 145 atoms): 194 to 431 s each on 16 vCPUs (AMD EPYC, Intel Xeon).", "rev-vdW-DF2 single point on a slab in our DFT code, with a search for lower electronic states, 3 runs (141 to 145 atoms): 39 to 672 s each on 16 vCPUs (AMD EPYC).", "a search for a fragment's poses with the learned potential PET-MAD (91 atoms): 813 s on 16 vCPUs (AMD EPYC).", "a search for a fragment's poses among spectators with the learned potential PET-MAD (145 atoms): 1,263 s on 16 vCPUs (Intel Xeon).", "r²SCAN+rVV10 single point on a slab in our DFT code, with a search for lower electronic states, 2 runs (141 to 145 atoms): 285 to 370 s each on 16 vCPUs (AMD EPYC).", "optB88-vdW single point on a slab in our DFT code, with a search for lower electronic states, 2 runs (141 to 145 atoms): 70 to 107 s each on 16 vCPUs (AMD EPYC).", "RPBE single point on a slab in our DFT code, with a search for lower electronic states, 2 runs (141 to 145 atoms): 69 to 116 s each on 16 vCPUs (AMD EPYC).", "rev-vdW-DF2 force constants of an adsorbate by finite differences in our DFT code (145 atoms): 1,179 s on 16 vCPUs (Intel Xeon)."]}